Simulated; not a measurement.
{"material": "amorphous Ga₀.₉Mg₀.₁O₁.₄₅ on Ge", "family": "amorphous insulators on silicon, germanium and other cubic channels", "design": {"channel": "Ge", "host": "Ga", "guest": "Mg", "share": 0.1, "nitrogen": 0}, "what": "one periodic stack of amorphous Ga₀.₉Mg₀.₁O₁.₄₅ and Ge(001), with two interfaces", "formula": "Ga56Mg6Ge88O106", "method": "A stack is periodic, with two abrupt interfaces on Ge(001), and has no native oxide, interlayer, hydrogen or fixed charge. The insulator has just enough extra anions to take the electrons of the faces' cut bonds. The insulator was melted and quenched between the faces by the learned potential PET-MAD, with every mass set to 25 u, under restraints that keep the channel whole, its back bonds free of anions, the anions apart and the film unpolarised. Then r²SCAN relaxed it for up to about eight steps at one k-point, with the channel's inner planes held, and lined up the two sides by the potentials at their atoms. The insulator's edges are medians over 6 cells of the glass alone, which PET-MAD quenched and r²SCAN relaxed. They are from PBE0 with 1/ε∞ of exact exchange, in one snapshot of PET-MAD's zero-point and 300 K vibrations. The channel's edges are HSE06's at r²SCAN's lattice, with the valence edge raised as spin–orbit coupling raises r²SCAN's. The code is our DFT code, but for the channel's lattice and spin–orbit shift and the glass's ε∞, which are VASP's.", "check_against_measurements": {"summary": "This method failed its check, against internal photoemission from one group on 12 channels and photoemission from seven groups on silicon. Between channels, a change in the insulator's conduction edge over the channel's valence edge was 0.68 eV off (root mean square), where 0.5 was allowed and predicting no change gives 0.70. A change of insulator was 0.69 eV off for electrons, against 0.64, and 0.87 for holes, against 0.92. Without silica, both were about twice as far off as predicting no change. Against internal photoemission, the conduction edges of insulators other than silica lay 0.5 eV too low on silicon, on average, and 0.5 eV too high on germanium. Barriers for holes were 0.7 eV too high on average, and Al₂O₃'s and HfO₂'s on silicon 0.9 to 2.3 eV too high. Nine of the alloy channels weren't compared, SiGe among them. The channel's gap, which the barrier for electrons subtracts, is unchecked, as are the density, the permittivity and the bonds.", "properties": {}}, "caveats": ["The potential feels no long-range field, and it sets where the ions near the interface end up, and so the interface's dipole. Melting eight pairs again in r²SCAN moved their mean barriers by up to 0.7 eV, and the standard errors leave that out.", "A stack has a gap if r²SCAN gives it over 0.3 eV at its one k-point. The others are averaged in, and the mean is unsound if they are the majority.", "By our own rule, a cell is partly crystallised if its cations' strongest Bragg peak is over half a perfect crystal's. Glassy ones have 0.15 to 0.4 of it, and some lie between.", "The hybrid's gaps of these glasses can miss those of real films by about 2 eV either way. Silica's is 9.9 eV against a measured 8.9 (Afanas'ev and Stesmans, 2000)."], "this_stack": {"electron_barrier_ev": 0.865, "hole_barrier_ev": 3.341, "r2scan_gap_at_one_k_point_ev": 0.675}, "mean_of_all_stacks": {"electron_barrier_ev": 0.499, "hole_barrier_ev": 3.71, "percent_with_a_gap": 90.0}, "partly_crystallised": false, "strongest_bragg_peak_of_the_cations": 0.159, "mean_atom_of_the_channel_faces": {"bonds_to_insulator_anions": 2.125, "bonds_to_insulator_cations": 0.062, "bonds_along_the_face": 0.0, "share_with_under_four_bonds": 0.0}, "largest_force_left_ev_angstrom": 0.108, "quench_ps": 15.0, "structure_from_learned_potential": {"lattice_angstrom": [[11.361, 0.0, 0.0], [0.0, 11.361, 0.0], [0.0, 0.0, 32.818]], "sites_fractional": [["Ge", 0.0436, 0.0247, 0.4328], ["Ge", 0.2233, 0.2805, 0.4454], ["Ge", 0.008, 0.5302, 0.4324], ["Ge", 0.2328, 0.7266, 0.4327], ["Ge", 0.5003, 0.0301, 0.43], ["Ge", 0.727, 0.2268, 0.4443], ["Ge", 0.5528, 0.5098, 0.4299], ["Ge", 0.724, 0.7536, 0.4298], ["Ge", 0.12, 0.3874, 0.3909], ["Ge", 0.3625, 0.1554, 0.3914], ["Ge", 0.1359, 0.8764, 0.3887], ["Ge", 0.385, 0.6153, 0.3939], ["Ge", 0.6474, 0.3654, 0.3874], ["Ge", 0.878, 0.1276, 0.397], ["Ge", 0.6101, 0.8851, 0.3879], ["Ge", 0.8738, 0.6445, 0.3897], ["Ge", 0.9975, 0.2517, 0.3493], ["Ge", 0.2609, 0.0081, 0.3472], ["Ge", 0.0041, 0.7568, 0.3462], ["Ge", 0.2546, 0.5003, 0.3479], ["Ge", 0.504, 0.252, 0.3463], ["Ge", 0.7534, 0.0035, 0.3489], ["Ge", 0.4951, 0.7489, 0.347], ["Ge", 0.7609, 0.5056, 0.3465], ["Ge", 0.125, 0.125, 0.3029], ["Ge", 0.375, 0.375, 0.3029], ["Ge", 0.125, 0.625, 0.3029], ["Ge", 0.375, 0.875, 0.3029], ["Ge", 0.625, 0.125, 0.3029], ["Ge", 0.875, 0.375, 0.3029], ["Ge", 0.625, 0.625, 0.3029], ["Ge", 0.875, 0.875, 0.3029], ["Ge", 0.0, 0.0, 0.2596], ["Ge", 0.25, 0.25, 0.2596], ["Ge", 0.0, 0.5, 0.2596], ["Ge", 0.25, 0.75, 0.2596], ["Ge", 0.5, 0.0, 0.2596], ["Ge", 0.75, 0.25, 0.2596], ["Ge", 0.5, 0.5, 0.2596], ["Ge", 0.75, 0.75, 0.2596], ["Ge", 0.125, 0.375, 0.2164], ["Ge", 0.375, 0.125, 0.2164], ["Ge", 0.125, 0.875, 0.2164], ["Ge", 0.375, 0.625, 0.2164], ["Ge", 0.625, 0.375, 0.2164], ["Ge", 0.875, 0.125, 0.2164], ["Ge", 0.625, 0.875, 0.2164], ["Ge", 0.875, 0.625, 0.2164], ["Ge", 0.0, 0.25, 0.1731], ["Ge", 0.25, 0.0, 0.1731], ["Ge", 0.0, 0.75, 0.1731], ["Ge", 0.25, 0.5, 0.1731], ["Ge", 0.5, 0.25, 0.1731], ["Ge", 0.75, 0.0, 0.1731], ["Ge", 0.5, 0.75, 0.1731], ["Ge", 0.75, 0.5, 0.1731], ["Ge", 0.125, 0.125, 0.1298], ["Ge", 0.375, 0.375, 0.1298], ["Ge", 0.125, 0.625, 0.1298], ["Ge", 0.375, 0.875, 0.1298], ["Ge", 0.625, 0.125, 0.1298], ["Ge", 0.875, 0.375, 0.1298], ["Ge", 0.625, 0.625, 0.1298], ["Ge", 0.875, 0.875, 0.1298], ["Ge", 0.0016, 0.9936, 0.0813], ["Ge", 0.2491, 0.2545, 0.0875], ["Ge", 0.0068, 0.496, 0.086], ["Ge", 0.2488, 0.7504, 0.0822], ["Ge", 0.4999, 0.0008, 0.0851], ["Ge", 0.7516, 0.2466, 0.0856], ["Ge", 0.4986, 0.5001, 0.0868], ["Ge", 0.7484, 0.7496, 0.089], ["Ge", 0.1388, 0.3815, 0.0403], ["Ge", 0.372, 0.1299, 0.0455], ["Ge", 0.1332, 0.8736, 0.0331], ["Ge", 0.3747, 0.6167, 0.0397], ["Ge", 0.6229, 0.3719, 0.0457], ["Ge", 0.8755, 0.1327, 0.0375], ["Ge", 0.6224, 0.8637, 0.0432], ["Ge", 0.8811, 0.6313, 0.0492], ["Ge", 0.0339, 0.2361, 0.0015], ["Ge", 0.2478, 0.0339, 0.995], ["Ge", 0.9808, 0.7487, 0.9979], ["Ge", 0.2857, 0.4784, 0.9896], ["Ge", 0.4846, 0.2628, 0.0033], ["Ge", 0.751, 0.9248, 0.9882], ["Ge", 0.5216, 0.7197, 0.9983], ["Ge", 0.7466, 0.5095, 0.0099], ["O", 0.7765, 0.4555, 0.9587], ["O", 0.1223, 0.6264, 0.4565], ["O", 0.9379, 0.4664, 0.8945], ["O", 0.5451, 0.7649, 0.5102], ["O", 0.384, 0.8592, 0.7092], ["Ga", 0.0571, 0.1472, 0.7449], ["Ga", 0.641, 0.6865, 0.717], ["O", 0.2104, 0.051, 0.8706], ["O", 0.2061, 0.5192, 0.5364], ["Ga", 0.3866, 0.3125, 0.8219], ["Ga", 0.955, 0.2128, 0.5788], ["Ga", 0.8508, 0.3994, 0.5124], ["O", 0.9535, 0.9678, 0.6218], ["O", 0.2597, 0.6097, 0.696], ["O", 0.3359, 0.8928, 0.8023], ["O", 0.3591, 0.6486, 0.7837], ["O", 0.3655, 0.4976, 0.617], ["Ga", 0.702, 0.2232, 0.8588], ["Ga", 0.4605, 0.3686, 0.5063], ["O", 0.3002, 0.3888, 0.692], ["Ga", 0.3539, 0.5387, 0.7393], ["Ga", 0.8962, 0.4634, 0.8404], ["O", 0.03, 0.9991, 0.485], ["Ga", 0.4716, 0.9008, 0.8317], ["O", 0.9223, 0.7791, 0.6908], ["O", 0.1565, 0.2756, 0.7428], ["O", 0.174, 0.8162, 0.7391], ["O", 0.857, 0.6107, 0.8238], ["Ga", 0.8854, 0.7454, 0.5547], ["Mg", 0.3907, 0.9878, 0.753], ["O", 0.6217, 0.1743, 0.736], ["Ga", 0.1299, 0.3777, 0.5398], ["O", 0.3096, 0.5363, 0.9362], ["Ga", 0.3431, 0.5646, 0.5665], ["O", 0.8796, 0.73, 0.6144], ["Ga", 0.5608, 0.8631, 0.9098], ["Ga", 0.1315, 0.112, 0.505], ["O", 0.4698, 0.9784, 0.6426], ["O", 0.9872, 0.6262, 0.9656], ["O", 0.8123, 0.1421, 0.5719], ["O", 0.3832, 0.2409, 0.6314], ["Ga", 0.9999, 0.822, 0.6433], ["O", 0.3854, 0.3587, 0.9754], ["O", 0.4173, 0.7304, 0.6352], ["Ga", 0.2257, 0.1437, 0.5816], ["O", 0.3944, 0.3855, 0.7653], ["O", 0.2673, 0.7713, 0.4845], ["O", 0.212, 0.3084, 0.5833], ["O", 0.6431, 0.7816, 0.6689], ["O", 0.9367, 0.4496, 0.4697], ["O", 0.6012, 0.5825, 0.8211], ["O", 0.2481, 0.0363, 0.6214], ["O", 0.7407, 0.572, 0.6995], ["O", 0.9683, 0.3551, 0.5514], ["Ga", 0.7004, 0.7447, 0.614], ["O", 0.5925, 0.8094, 0.8578], ["O", 0.7279, 0.1207, 0.8172], ["O", 0.2974, 0.723, 0.5571], ["Ga", 0.6808, 0.4223, 0.6997], ["O", 0.6683, 0.9509, 0.9412], ["O", 0.3299, 0.0434, 0.9479], ["O", 0.6886, 0.9097, 0.6063], ["Ga", 0.1632, 0.6733, 0.5185], ["Ga", 0.4026, 0.4153, 0.9054], ["O", 0.8764, 0.8472, 0.9737], ["O", 0.7698, 0.8301, 0.4723], ["O", 0.7825, 0.0824, 0.9901], ["Ga", 0.4448, 0.0704, 0.5208], ["O", 0.7585, 0.3768, 0.845], ["O", 0.432, 0.972, 0.4758], ["O", 0.6154, 0.0166, 0.5357], ["O", 0.5527, 0.9806, 0.7908], ["O", 0.9089, 0.2189, 0.7458], ["O", 0.1608, 0.802, 0.644], ["Ga", 0.2394, 0.7662, 0.788], ["O", 0.6265, 0.5945, 0.6161], ["Ga", 0.7205, 0.6971, 0.8446], ["Ga", 0.1486, 0.4808, 0.7024], ["O", 0.5429, 0.1763, 0.9626], ["O", 0.6474, 0.6265, 0.4495], ["Ga", 0.8768, 0.3529, 0.9289], ["Ga", 0.246, 0.7713, 0.6929], ["O", 0.2152, 0.2904, 0.8268], ["O", 0.9692, 0.4658, 0.7076], ["O", 0.3818, 0.2621, 0.8887], ["O", 0.7613, 0.5055, 0.5389], ["O", 0.5, 0.5963, 0.7088], ["O", 0.9803, 0.3988, 0.7981], ["Ga", 0.4911, 0.8374, 0.6691], ["Ga", 0.8912, 0.3826, 0.7496], ["O", 0.6143, 0.1208, 0.4523], ["O", 0.5793, 0.4352, 0.4762], ["O", 0.7903, 0.2263, 0.911], ["O", 0.6407, 0.6145, 0.9844], ["Ga", 0.5417, 0.2865, 0.6244], ["O", 0.016, 0.7179, 0.8855], ["O", 0.0893, 0.7929, 0.8084], ["O", 0.7274, 0.4103, 0.7576], ["Ga", 0.1421, 0.3782, 0.7882], ["O", 0.1237, 0.121, 0.9825], ["Ga", 0.4361, 0.6024, 0.8312], ["Ga", 0.483, 0.5742, 0.6496], ["Ga", 0.3237, 0.2715, 0.731], ["O", 0.7928, 0.3092, 0.6857], ["O", 0.0194, 0.6872, 0.5378], ["O", 0.888, 0.9524, 0.7622], ["Ga", 0.3287, 0.6934, 0.9177], ["O", 0.3801, 0.1538, 0.7969], ["Ga", 0.8235, 0.9851, 0.587], ["Ga", 0.9447, 0.3712, 0.6574], ["Mg", 0.2992, 0.848, 0.6054], ["O", 0.4885, 0.7506, 0.9446], ["O", 0.3778, 0.7115, 0.8661], ["O", 0.0734, 0.121, 0.5593], ["O", 0.5896, 0.1436, 0.6023], ["Ga", 0.6625, 0.1976, 0.5516], ["O", 0.4633, 0.5099, 0.5358], ["O", 0.2391, 0.815, 0.9327], ["O", 0.067, 0.0475, 0.7018], ["Ga", 0.6854, 0.8627, 0.5197], ["Mg", 0.7532, 0.949, 0.8003], ["Ga", 0.5512, 0.989, 0.5929], ["Ga", 0.228, 0.1197, 0.822], ["O", 0.3832, 0.4602, 0.85], ["Ga", 0.9253, 0.6254, 0.9142], ["Ga", 0.3594, 0.0929, 0.6575], ["O", 0.7602, 0.2642, 0.4977], ["Ga", 0.4437, 0.1324, 0.9126], ["O", 0.6444, 0.3449, 0.5841], ["O", 0.0017, 0.3127, 0.9576], ["O", 0.2835, 0.1089, 0.5294], ["O", 0.8584, 0.4803, 0.6285], ["O", 0.4389, 0.9598, 0.8871], ["O", 0.4137, 0.9347, 0.5612], ["Ga", 0.7704, 0.169, 0.7178], ["Ga", 0.6617, 0.55, 0.9297], ["O", 0.5571, 0.4027, 0.6642], ["Ga", 0.6484, 0.4286, 0.8068], ["O", 0.5598, 0.2931, 0.8196], ["Mg", 0.053, 0.911, 0.7647], ["Mg", 0.6185, 0.5983, 0.5163], ["O", 0.8489, 0.901, 0.5415], ["O", 0.7028, 0.8049, 0.7473], ["Ga", 0.9584, 0.0764, 0.6639], ["Ga", 0.7299, 0.4793, 0.5939], ["O", 0.817, 0.8278, 0.8361], ["Ga", 0.9602, 0.7498, 0.836], ["O", 0.7207, 0.722, 0.5544], ["O", 0.356, 0.1217, 0.7122], ["O", 0.5544, 0.4536, 0.9131], ["O", 0.1744, 0.1216, 0.4447], ["Mg", 0.8801, 0.6123, 0.6701], ["Ga", 0.268, 0.3724, 0.6352], ["Ga", 0.687, 0.1262, 0.9392], ["O", 0.9701, 0.2198, 0.6355], ["O", 0.5987, 0.1279, 0.8902], ["O", 0.7554, 0.6504, 0.9015], ["O", 0.3515, 0.3418, 0.4661], ["Ga", 0.8214, 0.8839, 0.718], ["O", 0.1101, 0.4237, 0.65], ["O", 0.8105, 0.0365, 0.6872], ["Ga", 0.3996, 0.8194, 0.518], ["O", 0.1344, 0.2815, 0.4939], ["Ga", 0.2692, 0.9458, 0.9038], ["Ga", 0.5828, 0.1443, 0.7889], ["O", 0.1821, 0.5064, 0.7583], ["O", 0.5081, 0.2234, 0.5271], ["O", 0.1205, 0.0608, 0.786]]}, "structure_after_r2scan": {"lattice_angstrom": [[11.361, 0.0, 0.0], [0.0, 11.361, 0.0], [0.0, 0.0, 32.818]], "sites_fractional": [["Ge", 0.0327, 0.0199, 0.4299], ["Ge", 0.2131, 0.2723, 0.4435], ["Ge", 0.0019, 0.5329, 0.4339], ["Ge", 0.2291, 0.7308, 0.4322], ["Ge", 0.4987, 0.0359, 0.4272], ["Ge", 0.7264, 0.2285, 0.4369], ["Ge", 0.5426, 0.5089, 0.4279], ["Ge", 0.7154, 0.7517, 0.429], ["Ge", 0.1115, 0.3875, 0.3921], ["Ge", 0.3585, 0.1593, 0.3907], ["Ge", 0.1328, 0.8768, 0.3874], ["Ge", 0.3778, 0.6168, 0.3936], ["Ge", 0.6396, 0.3688, 0.3854], ["Ge", 0.8747, 0.1255, 0.3934], ["Ge", 0.6056, 0.8853, 0.3872], ["Ge", 0.8685, 0.6452, 0.3905], ["Ge", 0.9963, 0.2513, 0.3479], ["Ge", 0.2609, 0.009, 0.3466], ["Ge", 0.0019, 0.7535, 0.3456], ["Ge", 0.2491, 0.4978, 0.3479], ["Ge", 0.501, 0.2507, 0.3449], ["Ge", 0.7501, 0.0, 0.3472], ["Ge", 0.493, 0.7472, 0.3462], ["Ge", 0.7594, 0.5054, 0.3457], ["Ge", 0.125, 0.125, 0.3029], ["Ge", 0.375, 0.375, 0.3029], ["Ge", 0.125, 0.625, 0.3029], ["Ge", 0.375, 0.875, 0.3029], ["Ge", 0.625, 0.125, 0.3029], ["Ge", 0.875, 0.375, 0.3029], ["Ge", 0.625, 0.625, 0.3029], ["Ge", 0.875, 0.875, 0.3029], ["Ge", 0.0, 0.0, 0.2596], ["Ge", 0.25, 0.25, 0.2596], ["Ge", 0.0, 0.5, 0.2596], ["Ge", 0.25, 0.75, 0.2596], ["Ge", 0.5, 0.0, 0.2596], ["Ge", 0.75, 0.25, 0.2596], ["Ge", 0.5, 0.5, 0.2596], ["Ge", 0.75, 0.75, 0.2596], ["Ge", 0.125, 0.375, 0.2164], ["Ge", 0.375, 0.125, 0.2164], ["Ge", 0.125, 0.875, 0.2164], ["Ge", 0.375, 0.625, 0.2164], ["Ge", 0.625, 0.375, 0.2164], ["Ge", 0.875, 0.125, 0.2164], ["Ge", 0.625, 0.875, 0.2164], ["Ge", 0.875, 0.625, 0.2164], ["Ge", 0.0, 0.25, 0.1731], ["Ge", 0.25, 0.0, 0.1731], ["Ge", 0.0, 0.75, 0.1731], ["Ge", 0.25, 0.5, 0.1731], ["Ge", 0.5, 0.25, 0.1731], ["Ge", 0.75, 0.0, 0.1731], ["Ge", 0.5, 0.75, 0.1731], ["Ge", 0.75, 0.5, 0.1731], ["Ge", 0.125, 0.125, 0.1298], ["Ge", 0.375, 0.375, 0.1298], ["Ge", 0.125, 0.625, 0.1298], ["Ge", 0.375, 0.875, 0.1298], ["Ge", 0.625, 0.125, 0.1298], ["Ge", 0.875, 0.375, 0.1298], ["Ge", 0.625, 0.625, 0.1298], ["Ge", 0.875, 0.875, 0.1298], ["Ge", 0.9991, 0.9951, 0.0811], ["Ge", 0.2466, 0.2527, 0.0894], ["Ge", 0.0062, 0.4931, 0.0875], ["Ge", 0.2514, 0.7492, 0.0819], ["Ge", 0.4997, 0.0015, 0.085], ["Ge", 0.7477, 0.2498, 0.0862], ["Ge", 0.493, 0.5066, 0.0857], ["Ge", 0.7484, 0.7482, 0.0887], ["Ge", 0.1544, 0.3953, 0.0451], ["Ge", 0.3728, 0.1358, 0.0458], ["Ge", 0.1332, 0.8756, 0.0334], ["Ge", 0.3514, 0.6006, 0.0362], ["Ge", 0.6159, 0.3736, 0.0453], ["Ge", 0.8781, 0.1425, 0.039], ["Ge", 0.6167, 0.8585, 0.0434], ["Ge", 0.8807, 0.6271, 0.0489], ["Ge", 0.0407, 0.2521, 0.0067], ["Ge", 0.2435, 0.044, 0.9963], ["Ge", 0.9769, 0.7522, 0.9988], ["Ge", 0.2594, 0.4814, 0.9742], ["Ge", 0.4738, 0.2734, 0.0006], ["Ge", 0.748, 0.9314, 0.9914], ["Ge", 0.512, 0.7137, 0.9976], ["Ge", 0.7401, 0.512, 0.0102], ["O", 0.7752, 0.4557, 0.9598], ["O", 0.1166, 0.6329, 0.4552], ["O", 0.929, 0.4621, 0.8937], ["O", 0.5338, 0.7594, 0.5104], ["O", 0.3877, 0.8503, 0.713], ["Ga", 0.0282, 0.1375, 0.7465], ["Ga", 0.6235, 0.6806, 0.7164], ["O", 0.2055, 0.0505, 0.8686], ["O", 0.1865, 0.5164, 0.5352], ["Ga", 0.372, 0.3072, 0.819], ["Ga", 0.9361, 0.2073, 0.5768], ["Ga", 0.8416, 0.4008, 0.5098], ["O", 0.9373, 0.9614, 0.6207], ["O", 0.2487, 0.5897, 0.6949], ["O", 0.3271, 0.8904, 0.8007], ["O", 0.3438, 0.6431, 0.7817], ["O", 0.3444, 0.4893, 0.6171], ["Ga", 0.7089, 0.2187, 0.8612], ["Ga", 0.4486, 0.3634, 0.5051], ["O", 0.2648, 0.3594, 0.6903], ["Ga", 0.334, 0.5289, 0.7403], ["Ga", 0.8832, 0.4599, 0.8403], ["O", 0.0132, 0.9948, 0.482], ["Ga", 0.4592, 0.8908, 0.8331], ["O", 0.9079, 0.7759, 0.6901], ["O", 0.1319, 0.2629, 0.7452], ["O", 0.172, 0.8089, 0.7321], ["O", 0.8455, 0.6042, 0.8207], ["Ga", 0.875, 0.7452, 0.5543], ["Mg", 0.3898, 0.9879, 0.7531], ["O", 0.608, 0.1569, 0.7349], ["Ga", 0.1093, 0.3745, 0.5363], ["O", 0.3369, 0.5467, 0.9253], ["Ga", 0.3243, 0.5532, 0.566], ["O", 0.8644, 0.7252, 0.614], ["Ga", 0.5665, 0.8725, 0.9099], ["Ga", 0.1137, 0.1071, 0.5026], ["O", 0.4351, 0.9611, 0.638], ["O", 0.9833, 0.639, 0.9629], ["O", 0.7912, 0.1373, 0.571], ["O", 0.3611, 0.2328, 0.6281], ["Ga", 0.9872, 0.8155, 0.6424], ["O", 0.3826, 0.3656, 0.9695], ["O", 0.3851, 0.7238, 0.6424], ["Ga", 0.2064, 0.1414, 0.5788], ["O", 0.3738, 0.3788, 0.7625], ["O", 0.2593, 0.7709, 0.4848], ["O", 0.1906, 0.3056, 0.5808], ["O", 0.628, 0.7729, 0.6671], ["O", 0.9517, 0.483, 0.481], ["O", 0.5952, 0.5816, 0.819], ["O", 0.2216, 0.0341, 0.6191], ["O", 0.7249, 0.567, 0.6989], ["O", 0.95, 0.35, 0.5508], ["Ga", 0.6863, 0.7352, 0.6124], ["O", 0.5997, 0.8191, 0.8582], ["O", 0.732, 0.1189, 0.8183], ["O", 0.289, 0.7136, 0.5579], ["Ga", 0.6613, 0.4188, 0.6989], ["O", 0.6698, 0.957, 0.9433], ["O", 0.3219, 0.0507, 0.948], ["O", 0.6671, 0.9007, 0.6049], ["Ga", 0.1497, 0.6698, 0.5164], ["Ga", 0.4159, 0.4147, 0.9008], ["O", 0.876, 0.8581, 0.977], ["O", 0.7588, 0.8221, 0.4731], ["O", 0.7794, 0.089, 0.9932], ["Ga", 0.4269, 0.0646, 0.5178], ["O", 0.7462, 0.3711, 0.8434], ["O", 0.4278, 0.9763, 0.4714], ["O", 0.5964, 0.0118, 0.5363], ["O", 0.5387, 0.9865, 0.7949], ["O", 0.8845, 0.214, 0.743], ["O", 0.1468, 0.7937, 0.6424], ["Ga", 0.2321, 0.7681, 0.7826], ["O", 0.6014, 0.5897, 0.6145], ["Ga", 0.7166, 0.6962, 0.8442], ["Ga", 0.1307, 0.4642, 0.7015], ["O", 0.5375, 0.1787, 0.9622], ["O", 0.6375, 0.6241, 0.4477], ["Ga", 0.8789, 0.3533, 0.9315], ["Ga", 0.2505, 0.7531, 0.6878], ["O", 0.2003, 0.2892, 0.8277], ["O", 0.9495, 0.4537, 0.7067], ["O", 0.3843, 0.2608, 0.8849], ["O", 0.7384, 0.4916, 0.5377], ["O", 0.486, 0.5869, 0.7093], ["O", 0.9619, 0.3889, 0.7979], ["Ga", 0.4801, 0.8353, 0.6696], ["Ga", 0.8726, 0.3767, 0.7498], ["O", 0.6161, 0.123, 0.4488], ["O", 0.5631, 0.4362, 0.4748], ["O", 0.7941, 0.2258, 0.913], ["O", 0.6351, 0.6131, 0.9826], ["Ga", 0.5184, 0.2803, 0.6257], ["O", 0.0236, 0.6941, 0.8776], ["O", 0.0775, 0.7841, 0.7997], ["O", 0.7088, 0.4025, 0.7564], ["Ga", 0.1238, 0.3716, 0.7885], ["O", 0.1202, 0.1315, 0.9852], ["Ga", 0.4304, 0.6029, 0.8273], ["Ga", 0.46, 0.5649, 0.6509], ["Ga", 0.2997, 0.2511, 0.7333], ["O", 0.7667, 0.3031, 0.6813], ["O", 0.0228, 0.7177, 0.5423], ["O", 0.8752, 0.9486, 0.7594], ["Ga", 0.3425, 0.7037, 0.9127], ["O", 0.344, 0.1554, 0.7884], ["Ga", 0.8035, 0.9803, 0.5878], ["Ga", 0.9231, 0.3665, 0.6551], ["Mg", 0.2794, 0.8491, 0.6048], ["O", 0.492, 0.7589, 0.9434], ["O", 0.391, 0.7259, 0.8602], ["O", 0.054, 0.1161, 0.5567], ["O", 0.5677, 0.1328, 0.6058], ["Ga", 0.637, 0.1866, 0.5561], ["O", 0.4472, 0.5011, 0.5361], ["O", 0.2411, 0.8148, 0.9282], ["O", 0.0476, 0.0405, 0.7022], ["Ga", 0.6723, 0.8575, 0.5194], ["Mg", 0.756, 0.9481, 0.8024], ["Ga", 0.5294, 0.98, 0.5913], ["Ga", 0.2057, 0.1163, 0.8193], ["O", 0.3867, 0.4578, 0.8455], ["Ga", 0.9271, 0.6249, 0.9117], ["Ga", 0.3352, 0.0863, 0.6549], ["O", 0.7719, 0.2715, 0.4865], ["Ga", 0.4445, 0.1349, 0.9116], ["O", 0.6224, 0.3357, 0.5858], ["O", 0.0008, 0.3272, 0.9629], ["O", 0.2669, 0.1055, 0.5272], ["O", 0.8355, 0.4772, 0.6272], ["O", 0.4382, 0.9643, 0.888], ["O", 0.3931, 0.9294, 0.5584], ["Ga", 0.7509, 0.1641, 0.7127], ["Ga", 0.6637, 0.5466, 0.9286], ["O", 0.5337, 0.3974, 0.6648], ["Ga", 0.6324, 0.4228, 0.8066], ["O", 0.544, 0.2844, 0.8153], ["Mg", 0.0422, 0.9014, 0.7553], ["Mg", 0.6038, 0.5906, 0.5146], ["O", 0.8296, 0.8996, 0.5417], ["O", 0.685, 0.8009, 0.7457], ["Ga", 0.9443, 0.0702, 0.6625], ["Ga", 0.7067, 0.4731, 0.5928], ["O", 0.8193, 0.8222, 0.8352], ["Ga", 0.9577, 0.7384, 0.8307], ["O", 0.7122, 0.7119, 0.5534], ["O", 0.3406, 0.109, 0.7091], ["O", 0.5714, 0.4416, 0.9068], ["O", 0.1633, 0.1151, 0.4427], ["Mg", 0.8649, 0.6074, 0.6695], ["Ga", 0.2428, 0.3641, 0.6335], ["Ga", 0.6861, 0.1308, 0.9416], ["O", 0.951, 0.2137, 0.6339], ["O", 0.6025, 0.1291, 0.8913], ["O", 0.7562, 0.6489, 0.9003], ["O", 0.3344, 0.3384, 0.4672], ["Ga", 0.8025, 0.8793, 0.7165], ["O", 0.0859, 0.4229, 0.6474], ["O", 0.7935, 0.0295, 0.684], ["Ga", 0.3867, 0.8042, 0.5205], ["O", 0.1157, 0.2758, 0.4913], ["Ga", 0.2665, 0.9534, 0.9041], ["Ga", 0.5899, 0.141, 0.7893], ["O", 0.1615, 0.4974, 0.7573], ["O", 0.4962, 0.217, 0.5257], ["O", 0.0926, 0.0499, 0.787]]}, "definitions": "The barrier for holes is the channel's valence edge less the insulator's, and that for electrons is the insulator's conduction edge less the channel's. By our own rule, the glass's valence edge passes over one filled level for every 20 anions, which in oxides usually puts it 0.2 to 0.7 eV under the highest, and with nitrogen can put it further. Its conduction edge passes over up to as many empty levels that are spread over fewer than ten atoms.", "run_times": ["r²SCAN and HSE06 on the channel's crystal in our DFT code (8 atoms): 44 s on 16 vCPUs (Intel Xeon).", "melt, quench and vibrations of the glass with PET-MAD, 6 runs (125 atoms): 1,055 to 1,255 s each on 4 vCPUs (Intel Xeon).", "r²SCAN relaxation of the glass in our DFT code, 6 runs (125 atoms): 165 to 654 s each on 16 vCPUs (AMD EPYC, Intel Xeon).", "levels of the glass in our DFT code, once with HSE06 and twice with dielectric-dependent PBE0, 6 runs (125 atoms): 412 to 789 s each on 16 vCPUs (AMD EPYC, Intel Xeon).", "melt and quench of the insulator on the channel with PET-MAD, 10 runs (256 atoms): 844 to 1,543 s each on 16 vCPUs (AMD EPYC, Intel Xeon).", "r²SCAN relaxation of the stack in our DFT code, 10 runs (256 atoms): 254 to 946 s each on 16 vCPUs (AMD EPYC, Intel Xeon)."]}